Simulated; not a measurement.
{"formula": "YRh2Si2", "space_group": "I4/mmm", "property": "core-level binding energy in X-ray photoemission", "of": {"line": "Rh 3d5/2"}, "method": {"name": "HSE06 without the valence electrons' spin–orbit coupling, with a core electron lifted to the Fermi level on one atom in a supercell of 40 atoms, and the valence electrons relaxed (ΔSCF)", "program": "dft", "known_error": "In our tests without moments, this calculation in HSE06 put 15 measured lines of elements past Ti too low by 0.4 to 2.8 eV, so only differences between one element's crystals should be set against measurements."}, "notes": ["The energies are the calculation's own, with no measured line to set their scale. In the supercell, the DFT code's search for a lower state of the electrons was off. Satellites, vibrations and surfaces are left out."], "structure": {"cell": {"a": 4.039, "c": 9.96}, "sites": [["Y", "2a", 0, 0, 0], ["Rh", "4d", 0, 0.5, 0.25], ["Si", "4e", 0, 0, 0.3775]], "relaxed_in": "r²SCAN", "starting_structure": "a calculated one from the Materials Project"}, "values": {"binding_energy_from_the_fermi_level_eV": 305.9, "counted_from": "the Fermi level"}, "ground_state": {"method": "r²SCAN", "program": "dft", "energy_above_hull_meV_per_atom": 0, "magnetic_order": "none"}, "notes_on_the_results": {"notes": ["The same calculation in plain r²SCAN gives 307.97 eV. Part of that difference is the core's own, and alike in all of the element's crystals."]}, "run_times": {"this_property": ["HSE06 single point (5 atoms, 256 k-points): 18 s on 16 vCPUs (AMD EPYC).", "HSE06 ΔSCF core-level binding energy from a ground state and a spin-polarised core-hole run (40 atoms, 32 k-points): 8.0 min on 32 vCPUs (AMD EPYC).", "r²SCAN single point (5 atoms, 256 k-points): 3 s on 4 vCPUs (Intel Xeon).", "r²SCAN ΔSCF core-level binding energy from a ground state and a spin-polarised core-hole run (40 atoms, 32 k-points): 44 s on 16 vCPUs (AMD EPYC).", "Together these used 4.6 vCPU-hours."]}}